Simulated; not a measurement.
{"formula": "Sr5P8", "space_group": "C2/m", "property": "self-trapping of a carrier as a small polaron", "of": {"carrier": "electron"}, "method": {"name": "r²SCAN+rVV10 supercell at one k-point, searched from several distortions in PBEsol, with the carrier's self-interaction avoided by taking its energy from an orbital of the distorted, neutral cell and its forces from a run with a twentieth of it", "program": "VASP 6.6.1, with our DFT code for the permittivities", "known_error": "In 34 cases in oxides and halides, of which only three were free holes, it agreed with measurement on whether a carrier traps itself."}, "notes": ["A starting distortion around a single atom was calculated for Sr, and for no other element.", "Only a few of the crystal's bonds and sites were distorted, so a trap elsewhere isn't ruled out.", "The remaining notes are on the crystal's structure and ground state.", "The gap in r²SCAN+rVV10 is typically 20 to 30% too narrow, by our tests."], "values": {"trapping_energy_eV": 0.0}, "structure": {"cell": {"a": 7.219, "b": 12.406, "c": 7.826, "beta": 108.19}, "sites": [["Sr", "2a", 0, 0, 0], ["Sr", "4g", 0, 0.3234, 0], ["Sr", "4h", 0, 0.1651, 0.5], ["P", "4i", 0.2891, 0, 0.7391], ["P", "4i", 0.4481, 0, 0.3393], ["P", "8j", 0.2245, 0.3527, 0.7352]], "relaxed_in": "r²SCAN+rVV10", "starting_structure": "a calculated one, made by putting other elements into a structure from the Materials Project or the Crystallography Open Database and relaxing it with the learned potential PET-OMat"}, "ground_state": {"method": "r²SCAN+rVV10", "program": "our DFT code", "energy_above_hull_meV_per_atom": 5, "magnetic_order": "none"}, "notes_on_the_results": {"notes": ["The supercell has 52 atoms, and its images lie 11.4 Å apart. In that cell, at one mean-value k-point, away from Γ, VASP relaxed five starting distortions with PBEsol, in which none bound the electron, and then the likeliest of them with r²SCAN+rVV10. In r²SCAN+rVV10, at that k-point, the undistorted cell's lowest empty orbital is 55% on Sr and 45% on P, counting only what lies within spheres about the atoms, which would miss much of it if it is s-like.", "No self-trapped electron was found. From the likeliest starting structure it spread too far to count as localised in both functionals, even when the forces that it exerts on the atoms were artificially increased. So the trapping energy is given as 0. A large polaron, wider than the cell, isn't ruled out."]}, "run_times": {"this_property": ["Our DFT code, r²SCAN single point, 2 runs (13 atoms): 5 s (30 k-points) and 23 s (120 k-points) on 4 vCPUs (AMD EPYC).", "Our DFT code, r²SCAN single point with band energies, 2 runs (13 atoms, 30 k-points): 6 s (bands at 46 k-points) and 10 s (bands at 78 k-points) on 16 vCPUs (AMD EPYC).", "Our DFT code, r²SCAN single point with band energies, 2 runs (13 atoms, 30 k-points): 13 s (bands at 10 k-points) and 14 s (bands at 30 k-points) on 4 vCPUs (AMD EPYC).", "Our DFT code, r²SCAN DFPT Γ-point phonons, permittivity and Born charges with their ground state (13 atoms, 84 k-points, further k-points of its own for the field's response): 74 s on 16 vCPUs (AMD EPYC)."]}}